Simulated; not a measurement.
{"formula": "CaMgPBr", "space_group": "R-3m", "property": "electric field gradients and quadrupole couplings", "method": {"name": "r²SCAN+rVV10", "program": "dft", "known_error": "In our tests on 74 crystals, 83 quadrupole couplings of various elements lay typically 10% from the measured ones, and within 25% four times in five, though small ones can be far off."}, "notes": ["The gradients are for atoms at rest. Vzz is the tensor's principal value of largest size. A coupling is the size of eQVzz/h, for the isotope's tabulated quadrupole moment Q (Stone, IAEA, INDC(NDS)-0833, 2021).", "The remaining notes are on the crystal's structure and ground state.", "The gap in r²SCAN+rVV10 is typically 20 to 30% too narrow, by our tests."], "values": {"sites": {"Ca": {"Vzz_1e21_V_per_m2": 0.3, "asymmetry": 0.0, "isotope": "43Ca", "quadrupole_coupling_size_MHz": 0.293, "highest_NQR_line_MHz": 0.063}, "Mg": {"Vzz_1e21_V_per_m2": 0.34, "asymmetry": 0.0, "isotope": "25Mg", "quadrupole_coupling_size_MHz": 1.63, "highest_NQR_line_MHz": 0.49}, "P": {"Vzz_1e21_V_per_m2": 0.105, "asymmetry": 0.0}, "Br": {"Vzz_1e21_V_per_m2": -1.39, "asymmetry": 0.0, "Vzz_axis": "along c", "isotope": "79Br", "quadrupole_coupling_size_MHz": 10.4, "highest_NQR_line_MHz": 5.2}}}, "structure": {"cell": {"a": 4.222, "c": 39.489}, "sites": [["Ca", "6c", 0, 0, 0.0881], ["Mg", "6c", 0, 0, 0.3097], ["P", "6c", 0, 0, 0.3767], ["Br", "6c", 0, 0, 0.206]], "relaxed_in": "r²SCAN+rVV10", "starting_structure": "a calculated one from the Alexandria database"}, "ground_state": {"method": "r²SCAN+rVV10", "program": "dft", "energy_above_hull_meV_per_atom": 3, "magnetic_order": "none"}, "notes_on_the_results": {"notes": ["By Löwdin's projections, Br's p orbital along the axis of Vzz holds 1.83 electrons, and the two across it 1.82 each on average. These counts move charge from anions to cations, so they compare only between sites with like neighbours, and to about 0.03 electron. In our tests an imbalance of under 0.2 electron followed the gradient poorly."]}, "run_times": {"this_property": ["r²SCAN+rVV10 single point with electric field gradients (8 atoms, 196 k-points): 16 s on 4 vCPUs (Intel Xeon).", "r²SCAN+rVV10 single point (8 atoms, 196 k-points): 13 s on 4 vCPUs (Intel Xeon).", "Together these used 1.9 vCPU-minutes."]}}